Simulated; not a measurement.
{"formula": "NaSn2As2", "space_group": "R-3m", "property": "Mössbauer parameters", "of": {"nucleus": "119Sn"}, "method": {"name": "r²SCAN+rVV10", "program": "dft", "known_error": "In our tests its isomer shifts missed 27 measured ones by 0.12 mm/s on average, and its splittings were typically a quarter off, and too large for tin(II)."}, "notes": ["The parameters are for atoms at rest. Velocities are for the γ ray of 23.87 keV. The splitting has the sign of eQVzz, for the excited level's tabulated quadrupole moment Q of −132 mb (Stone, IAEA, INDC(NDS)-0833, 2021).", "The isomer shift is against CaSnO₃ or SnO₂, from the density at the nucleus by a straight line that is fitted to the measured shifts of 27 sites. How well it ranks similar crystals hasn't been tested.", "Spin–orbit coupling is left out, which can move the gradients at and beside Sn. In our tests it moved some heavy elements' by next to nothing, and Bi's in Bi₂Se₃ by over half."], "structure": {"cell": {"a": 4.011, "c": 27.405}, "sites": [["Na", "3a", 0, 0, 0], ["Sn", "6c", 0, 0, 0.211], ["As", "6c", 0, 0, 0.4063]], "relaxed_in": "r²SCAN+rVV10", "starting_structure": "a measured one from the Crystallography Open Database"}, "values": {"sites": {"Sn": {"isomer_shift_mm_per_s": 2.28, "quadrupole_splitting_mm_per_s": 0.38, "Vzz_1e21_V_per_m2": -4.61, "asymmetry": 0, "Vzz_axis": "along c"}}}, "ground_state": {"method": "r²SCAN+rVV10", "program": "dft", "energy_above_hull_meV_per_atom": 0, "magnetic_order": "none"}, "notes_on_the_results": {"notes": ["By Löwdin's projections, Sn's valence shell holds 1.49 s and 2.27 p electrons, of which the p orbital along the axis of Vzz holds 0.84 electrons, and the two across it 0.71 each on average. These counts move charge from anions to cations, so they compare only between sites with like neighbours, and to about 0.03 electron. In our tests an imbalance of under 0.2 electron followed the gradient poorly. In a few test crystals an s electron was worth about +3.6 mm/s of shift, and a p electron −0.4."]}, "run_times": {"this_property": ["r²SCAN+rVV10 single point with electric field gradients, 2 runs (5 atoms): 7 s (2,000 k-points) and 11 s (3,267 k-points) on 16 vCPUs (AMD EPYC).", "r²SCAN+rVV10 single point (5 atoms, 784 k-points): 15 s on 4 vCPUs (AMD EPYC).", "Together these used 5.8 vCPU-minutes."]}}